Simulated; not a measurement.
{"formula": "Nb3Mn8Fe", "space_group": "P3m1", "property": "orbital make-up of the electronic states", "method": {"name": "r²SCAN, with Löwdin's projections of the states", "program": "our DFT code", "known_error": "In our tests on 61 crystals, our DFT code and VASP agreed within 0.05 eV on a centre and 1 point on a share nine times in ten, but another choice of orbitals often changes a share by 10 to 60% of itself, and typically moves a centre by 0.1 eV, or by 0.3 for an early metal's d and 0.7 for a metal's p."}, "notes": ["Our DFT code projects the states on free atoms' orbitals, made orthogonal by Löwdin's method, and our own script averages over energy, so counts and shares are approximate.", "A shell's centre is the mean energy of the middle 80% of its filled states, over all its element's atoms, and its marks are the means around their 10% and 90% points. Its count includes its share of the bonds, so a formally empty shell has one too.", "Energies are from the Fermi level, and states are counted down to −12 eV, or −17 for Nb 4d. A shell may have gaps between its marks, so its centre is a mean and needn't be a level. Weight in a distant band can pull a mark far out, and the centre too.", "Densities of states are of both spins, and are converged to about 5%, except beside narrow peaks and in dips. Those at the Fermi level are averaged over about 0.1 eV, so beside a steep edge they take in its tail.", "The rest of the states lies in shells that aren't named, such as most elements' outer s, or in no orbital, as between the atoms. Most metals' empty p shells aren't projected on, so their neighbours' counts and shares take in part of that weight.", "The remaining notes are on the crystal's structure and ground state.", "r²SCAN puts the magnetic metals Cr, Fe and Co too low in energy beside many of their compounds, so one that has been made can seem unstable, most of all where that element is among its competing phases.", "r²SCAN can give a metal moments that are too large, or that the real one lacks, and can choose the wrong order."], "caution": "The crystal's structure or ground state is in some doubt; see the notes after the results.", "structure": {"cell": {"a": 4.945, "c": 7.959}, "sites": [["Nb", "1a", 0, 0, 0], ["Nb", "1a", 0, 0, 0.3751], ["Nb", "1b", "1/3", "2/3", 0.5177], ["Mn", "1c", "2/3", "1/3", 0.4291], ["Mn", "1c", "2/3", "1/3", 0.9355], ["Mn", "3d", 0.4937, 0.5063, 0.183], ["Mn", "3d", 0.8372, 0.1628, 0.6892], ["Fe", "1b", "1/3", "2/3", 0.8727]], "relaxed_in": "r²SCAN", "starting_structure": "a calculated one from the Alexandria database"}, "values": {"filled_shells": {"Nb 4d": {"electrons_per_atom": 4.4, "centre_eV": -2.09, "lower_mark_eV": -4.4, "upper_mark_eV": -0.5}, "Mn 3d": {"electrons_per_atom": 5.7, "centre_eV": -2.67, "lower_mark_eV": -4.3, "upper_mark_eV": -0.8}, "Fe 3d": {"electrons_per_atom": 6.5, "centre_eV": -3.05, "lower_mark_eV": -4.5, "upper_mark_eV": -0.7}}, "states_at_the_fermi_level_per_eV_per_atom": 0.65, "mean_states_per_eV_per_atom_in_ranges_from_the_fermi_level": {"−1.5 to 0 eV": 1.06, "−0.3 to 0 eV": 0.77, "0 to 0.3 eV": 0.7, "0 to 1.5 eV": 1.07}, "shares_at_the_fermi_level_percent": {"Mn 3d": 52, "Nb 4d": 27, "Fe 3d": 8, "the rest": 13}, "states_at_the_fermi_level_per_eV_per_atom_of_its_element": {"Nb 4d": 0.7, "Mn 3d": 0.51, "Fe 3d": 0.59}}, "ground_state": {"method": "r²SCAN", "program": "our DFT code", "energy_above_hull_meV_per_atom": 78, "magnetic_order": "antiferromagnetic"}, "notes_on_the_results": {"notes": ["Within 1.5 eV of the Fermi level the density of states, per eV and atom and averaged over about 0.1 eV, is highest (1.28) at −1.05 eV. Within 1.5 eV of the Fermi level it is lowest (0.65) at +0.05 eV.", "The remaining notes are on the crystal's structure and ground state.", "In its magnetic order, a distortion strains the crystal by up to 1.2% and shifts atoms by up to 0.09 Å, which is averaged out in the structure that is given."]}, "run_times": {"this_property": ["Our DFT code, r²SCAN single point with density of states (24 atoms, 320 k-points, 1,764-point k-mesh for the density of states, spin-polarised): 16 min on 16 vCPUs (AMD EPYC)."]}}